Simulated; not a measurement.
{"formula": "Eu7H12Cl2", "space_group": "P-6", "property": "relaxed structure and formation energy", "method": {"name": "r²SCAN", "program": "dft", "known_error": "On compounds other than oxides and halides in our tests, it missed measured formation enthalpies by 0.06 eV per atom and volumes by 1.6% on average. Its competing phases and elements may have used any of our builds. Put on one zero, their energies agreed within 0.13 meV per atom in nine of ten, but about one magnetic run in fifty ended in another state."}, "notes": ["A learned potential took the relaxation's first steps, and DFT finished it. No distortion of lower symmetry was looked for, except any that an order of spins or orbitals brings, so the crystal may be unstable against one.", "The hull is built from a list of measured and predicted phases of these elements, in the same method. Most of those were relaxed by a learned potential and then loosely by DFT, which in a few left the potential's cell as it was.", "The formation energy leaves out zero-point energy, which matters with so much hydrogen.", "A label such as Eu1 counts that element's sites, in the structure's order.", "The formation energy is relative to distorted bcc Eu (antiferromagnetic in r²SCAN), H₂ molecules and Cl₂ molecules.", "Our list of phases has no other structure of this formula, so none was compared.", "r²SCAN can make the volume of a compound of divalent Eu 5% too small.", "r²SCAN can choose the wrong magnetic order, or give one to a crystal that really has none."], "structure": {"cell": {"a": 9.683, "c": 3.821}, "sites": [["Eu", "1a", 0, 0, 0], ["Eu", "3j", 0.4097, 0.1094, 0], ["Eu", "3k", 0.1161, 0.7161, 0.5], ["H", "3j", 0.1203, 0.2768, 0], ["H", "3j", 0.4268, 0.3693, 0], ["H", "3k", 0.0492, 0.4376, 0.5], ["H", "3k", 0.2163, 0.1131, 0.5], ["Cl", "1c", "1/3", "2/3", 0], ["Cl", "1f", "2/3", "1/3", 0.5]], "relaxed_in": "r²SCAN", "before_relaxation": {"source": "a guess, made by putting other elements into another crystal's structure, and relaxing or resizing it with learned potentials", "space_group": "P-6", "cell": {"a": 9.698, "c": 3.837}, "sites": [["Eu", "1a", 0, 0, 0], ["Eu", "3j", 0.4097, 0.1085, 0], ["Eu", "3k", 0.1156, 0.7162, 0.5], ["H", "3j", 0.1204, 0.2765, 0], ["H", "3j", 0.4264, 0.3689, 0], ["H", "3k", 0.049, 0.438, 0.5], ["H", "3k", 0.2163, 0.1136, 0.5], ["Cl", "1c", "1/3", "2/3", 0], ["Cl", "1f", "2/3", "1/3", 0.5]]}}, "values": {"formation_energy_eV_per_atom": -0.999, "energy_above_hull_meV_per_atom": 0, "cohesive_energy_eV_per_atom": 3.19, "band_gap_eV": 0.7, "gap_is_direct": true, "least_direct_gap_eV": 0.7, "density_g_per_cm3": 6.14, "volume_Å3_per_atom": 14.77, "magnetic_order": "ferromagnetic", "kind_of_order_is_decided_in_this_method": true, "net_moment_μB_per_formula_unit": 49.0, "dimensions_of_bonding": 3, "is_polar": false, "nearest_neighbours_Å": {"Eu–H": 2.33, "Eu–Cl": 3.02}, "neighbours": {"Eu1": "9 H (3 at 2.33 and 6 at 2.63 Å) [EuH₉ tricapped trigonal prism]", "Eu2": "7 H at 2.35 to 2.69 Å and 2 Cl at 3.02 Å (Cl–Eu–Cl 78°)", "Eu3": "7 H at 2.39 to 2.51 Å and 2 Cl at 3.05 Å (Cl–Eu–Cl 78°)", "H1": "4 Eu (1 at 2.33, 1 at 2.35 and 2 at 2.39 Å)", "H2 and H3": "4 Eu at 2.40 to 2.48 Å", "H4": "5 Eu (1 at 2.51, 2 at 2.63 and 2 at 2.69 Å)", "Cl1": "6 Eu at 3.05 Å", "Cl2": "6 Eu at 3.02 Å"}, "shortest_distances_of_other_pairs_Å": {"Eu–Eu": 3.56}, "lowest_mixture_of_other_formulas": [{"formula": "EuH2", "space_group": "Pnma", "share_of_atoms": 0.714, "formation_energy_eV_per_atom": -0.683, "structure_is_from": "the Materials Project"}, {"formula": "EuHCl", "space_group": "P4/nmm", "share_of_atoms": 0.286, "formation_energy_eV_per_atom": -1.776, "structure_is_from": "the Materials Project"}], "energy_above_that_mixture_meV_per_atom": -4}, "notes_on_the_results": {"notes": ["Through its 9 H, Eu1 shares faces with 5 Eu, edges with 6 Eu, and corners with 6 Eu. Through its 7 H and 2 Cl, Eu2 shares faces with 5 Eu, edges with 6 Eu, and corners with 6 Eu. Through its 7 H and 2 Cl, Eu3 shares faces with 4 Eu, edges with 8 Eu, and corners with 4 Eu.", "The relaxed crystal is itself among the listed phases, one built by analogy with a form of Sr₇H₁₂Cl₂.", "The band gap is direct, at a point near k = (0.16, 0.16, 0). Both edges of the gap belong to the majority spin. The valence bands are as high at a point near k = (0.5, 0, 0.2), to within 0.01 eV. r²SCAN puts europium's filled 4f states too high, so the real gap may be much wider than r²SCAN's. Here k is in the reciprocal axes of the conventional cell."]}, "run_times": {"relaxation_and_ground_state": ["The learned potential PET-OMat, first guess at the structure, which DFT may not use (21 atoms): 7 s on 4 vCPUs (AMD EPYC).", "r²SCAN single point, 5 runs (21 atoms, spin-polarised): from 37 s to 69 s (both of those: 72 k-points, light settings) on 4 vCPUs (Intel Xeon), summing to 4.9 min.", "r²SCAN single point, 31 runs (spin-polarised): from 9 s (21 atoms, 72 k-points, light settings) to 1.9 min (84 atoms, 32 k-points, light settings) on 16 vCPUs, summing to 16 min.", "r²SCAN relaxation (21 atoms, 72 k-points, spin-polarised, 5 steps): 31 s on 16 vCPUs (Intel Xeon).", "r²SCAN single point with band energies, 2 runs (21 atoms, 160 k-points, spin-polarised): 25 s (bands at 43 k-points) and 62 s (bands at 66 k-points) on 16 vCPUs.", "Together these used 5.2 vCPU-hours."]}}